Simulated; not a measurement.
{"formula": "Al4SiC4", "space_group": "P6_3mc", "property": "point defect", "of": {"defect": "Mg on Al's site", "site": ["Al", "2b", "1/3", "2/3", 0.3035]}, "method": {"name": "r²SCAN supercell at one k-point, searched from several starting structures in PBEsol, corrected for its size, and set against HSE06's band edges", "program": "VASP 6.6.1, with our DFT code for the band edges and the permittivity, and pydefect 0.10.1 for the correction", "known_error": "Twenty-four acceptors' levels were 0.26 eV from measured ones on average, and mostly too deep; formation energies were 0.5 eV off for Schottky and Frenkel pairs, nearly all in halides, and a like calculation of neutral oxygen vacancies was 0.8 eV off."}, "notes": ["Aligned by the mean electrostatic potential, HSE06's valence-band top lies 0.50 eV below r²SCAN's, and its conduction-band bottom 0.03 eV below r²SCAN's, whose gap is 1.47 eV with the supercell's settings. Unless it is said below, a deep level stays put while those edges move, so its depth changes by that edge's shift.", "Only the nearest neighbours are listed, so longer bonds may be left out.", "The remaining notes are on the crystal's structure and ground state.", "The gap in r²SCAN is typically 20 to 30% too narrow, by our tests."], "caution": "Some of these results are doubtful; see the notes after them.", "structure": {"cell": {"a": 3.276, "c": 21.689}, "sites": [["Al", "2a", 0, 0, 0], ["Al", "2b", "1/3", "2/3", 0.0849], ["Al", "2b", "1/3", "2/3", 0.3035], ["Al", "2b", "1/3", "2/3", 0.8956], ["Si", "2a", 0, 0, 0.1858], ["C", "2a", 0, 0, 0.1], ["C", "2a", 0, 0, 0.3488], ["C", "2b", "1/3", "2/3", 0.2132], ["C", "2b", "1/3", "2/3", 0.9836]], "relaxed_in": "r²SCAN", "starting_structure": "a measured one from the Crystallography Open Database"}, "values": {"host_band_gap_eV": 1.94, "stable_charges": [0, -1], "further_charges_may_be_stable": true, "transition_levels": [{"charges": "0/-1", "above_valence_band_eV": null, "below_conduction_band_eV": null}], "formation_energy_with_fermi_level_at_valence_band_top_eV": {"0": null, "-1": 1.17}, "formation_energy_with_fermi_level_in_mid_gap_eV": 0.2, "growth_for_these_energies": {"favours_the_defect": "most", "chemical_potentials_from_elements_at_0_K_eV": {"Mg": -0.18, "Al": -0.39}, "in_equilibrium_with": ["the phases into which the crystal would decompose, in its place", "elemental C", "solid Al₄C₃ from the Materials Project", "solid MgAl₂C₂ from the Materials Project"]}}, "ground_state": {"method": "r²SCAN", "program": "our DFT code", "energy_above_hull_meV_per_atom": 51, "magnetic_order": "none"}, "notes_on_the_results": {"notes": ["Charges from +1 to −1 were calculated, in a supercell of 126 atoms whose images lie 8.7 Å apart. There, at one mean-value k-point, away from Γ, VASP relaxed twelve defect structures with PBEsol, and then, with r²SCAN, the best at each charge that the defect held. A relaxation stops, often at its first step in the second functional, once it is predicted to gain under 4 meV more in the first or 8 meV in the second, and that gain is counted. One that runs out of steps may have up to 50 meV left. The size correction (after Kumagai and Oba) uses a static permittivity of 13.6 to 16.2 by axis. Of three sites it is on the one that is lowest at a charge of −1, by 1.92 and 2.02 eV in PBEsol. Its other charges were started only there, and on another site its levels may differ. Of the four sites that Al has, only three were calculated.", "The level (0/−1) isn't settled: at a charge of 0, no state was found that holds its hole, but with a calculated band mass of 2.8 free-electron masses that would be bound too tightly for a hydrogen-like model. It isn't known whether the defect can turn positive.", "At a charge of −1, it has 4 C at 2.07 to 2.27 Å, where Al had 4 C at 1.96 to 2.13 Å.", "These energies put the crystal 51 meV per atom above its competing phases of other formulas, so it is taken as level with them, which narrows the chemical potentials' range or fixes them.", "These further numbers aren't settled. By r²SCAN's own states, at +1, 0 and −1, (0/−1) lies 3.05 eV inside the valence band. A level so far inside a band says little of the defect, since one of its two states is then far from the lowest at its charge.", "These numbers aren't settled, and are only for information. With the Fermi level at the valence-band top, the formation energy came out at 1.00 eV or less at a charge of 0. A bound isn't a run's energy, but that of the next charge with a weakly bound carrier added.", "With the Fermi level at the valence-band top, the formation energy is 3.00 eV at a charge of +1. By these runs that charge is never stable, and in a larger cell the defect may not keep it.", "With the Fermi level less than 0.77 eV below the conduction-band bottom its energy is below zero, so it would form until it had pushed the Fermi level back. No growth is in equilibrium with so unstable a crystal. Its own atoms' chemical potentials are on average 0.05 eV higher than those that are used, and one element's may be many times that, which would shift the formation energies, but not the levels.", "The remaining notes are on the crystal's structure and ground state.", "Learned potentials relaxed some other structures of this formula and put them higher, and DFT didn't calculate them, so one may still be lower."]}, "run_times": {"this_property": ["Our DFT code, r²SCAN single point (18 atoms, 98 k-points): 9 s on 4 vCPUs (Intel Xeon).", "Our DFT code, HSE06 single point (18 atoms, 128 k-points): 42 s on 16 vCPUs (AMD EPYC).", "Our DFT code, r²SCAN single point with band energies (18 atoms, 162 k-points, bands at 4 k-points): 12 s on 4 vCPUs (AMD EPYC).", "Our DFT code, r²SCAN DFPT Γ-point phonons, permittivity and Born charges with their ground state (18 atoms, 128 k-points, further k-points of its own for the field's response): 30 s on 16 vCPUs (AMD EPYC).", "pydefect, finite-size charge corrections, 15 runs: 2 to 6 s each on 4 vCPUs (AMD EPYC), summing to 53 s.", "Its runs, timed or not, include those on the perfect crystal, and any on an element, but not those behind its hull of competing phases."]}}